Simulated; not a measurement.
{"formula": "Zr2CoSi", "space_group": "Pmc2_1", "property": "altermagnetism and spin splitting", "method": {"name": "r²SCAN", "program": "dft", "known_error": "Its classing of a given order agreed with a second analysis for all 137 antiferromagnets in our tests, so it is as sure as the calculated order and structure."}, "notes": ["The remaining notes are on the crystal's structure and ground state.", "r²SCAN puts the magnetic metals Cr, Fe and Co too low in energy beside many of their compounds, so one that has been made can seem unstable, most of all where that element is among its competing phases.", "r²SCAN can give a metal moments that are too large, or that the real one lacks, and can choose the wrong order."], "structure": {"cell": {"a": 3.821, "b": 5.359, "c": 6.826}, "sites": [["Zr", "2a", 0, 0.128, 0], ["Zr", "2b", 0.5, 0.3835, 0.3505], ["Co", "2a", 0, 0.3929, 0.6258], ["Si", "2b", 0.5, 0.1237, 0.7107]], "relaxed_in": "r²SCAN", "starting_structure": "a calculated one from the Open Quantum Materials Database"}, "values": {"is_altermagnet": false, "largest_spin_moment_within_a_sphere_μB": 1.27, "best_other_order_less_best_altermagnet_meV_per_magnetic_atom": -43}, "ground_state": {"method": "r²SCAN", "program": "dft", "energy_above_hull_meV_per_atom": 70, "magnetic_order": "antiferromagnetic"}, "notes_on_the_results": {"notes": ["In the calculated order, spins are parallel out to 3.60 Å, and opposed in all of the Co–Co pairs at 3.82 Å and in all at 5.25 Å. The real crystal's pattern can be another.", "It isn't an altermagnet, since a translation takes one spin's atoms to the other's, which makes the two spins' bands the same at every k-point. Of the orders that were searched, the best altermagnet lies 43 meV per Co higher. That compares the best order of each sort on the structure and k-points of the search's rougher runs, and so leaves out what each gains by relaxing."]}}